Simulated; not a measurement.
{"formula": "PtAs2", "space_group": "Pa-3", "property": "shifts of the vibrations at Γ with pressure", "method": {"name": "harmonic modes at Γ, from force constants by perturbation theory in r²SCAN, in cells with 1% less and more volume, with the shape and atoms relaxed", "program": "The DFT code, with our own scripts for the modes and their slopes", "known_error": "In our tests on 14 insulators without moments, half of 62 measured slopes, all under 10 cm⁻¹ per GPa, were met within 0.4, and nine in ten within 1.1."}, "notes": ["A Grüneisen parameter is −d ln ν/d ln V, and a slope is that times the frequency over the bulk modulus, both at zero pressure and 0 K.", "In our tests, two codes' Grüneisen parameters differed by up to 0.15 for lines above 170 cm⁻¹, and mostly by up to 0.4 for those from 90 to 150, and none under 90 was compared. For a line near 90 cm⁻¹ that pressure softens fast, they were −5.9 and −4.4.", "Polar modes are taken at their transverse frequencies.", "The values leave out spin–orbit coupling."], "caution": "The crystal's structure or ground state is in some doubt; see the notes after the results.", "structure": {"cell": {"a": 6.009}, "sites": [["Pt", "4a", 0, 0, 0], ["As", "8c", 0.384, 0.384, 0.384]], "relaxed_in": "r²SCAN", "starting_structure": "a measured one from the Crystallography Open Database"}, "values": {"highest_mode_slope_cm-1_per_GPa": 2.4, "highest_mode_gruneisen_parameter": 1.26, "least_gruneisen_parameter_of_modes_from_50_cm-1": 0.8, "modes": [{"frequency_cm-1": 107, "symmetry": "Au", "allowed_in": "neither Raman nor infrared", "gruneisen_parameter": 1.0, "slope_cm-1_per_GPa": 0.7, "kinetic_energy_and_motion": "Pt 57%, As 43%"}, {"frequency_cm-1": 110, "symmetry": "Tu", "allowed_in": "infrared", "gruneisen_parameter": 0.8, "slope_cm-1_per_GPa": 0.6, "kinetic_energy_and_motion": "Pt 65%, As 35%"}, {"frequency_cm-1": 119, "symmetry": "Eu", "allowed_in": "neither Raman nor infrared", "gruneisen_parameter": 0.8, "slope_cm-1_per_GPa": 0.7, "kinetic_energy_and_motion": "Pt 76%, As 24%"}, {"frequency_cm-1": 151, "symmetry": "Tu", "allowed_in": "infrared", "gruneisen_parameter": 1.7, "slope_cm-1_per_GPa": 1.7, "kinetic_energy_and_motion": "Pt 98%"}, {"frequency_cm-1": 174, "symmetry": "Au", "allowed_in": "neither Raman nor infrared", "gruneisen_parameter": 1.29, "slope_cm-1_per_GPa": 1.5, "kinetic_energy_and_motion": "As 57%, Pt 43%"}, {"frequency_cm-1": 182, "symmetry": "Tu", "allowed_in": "infrared", "gruneisen_parameter": 1.06, "slope_cm-1_per_GPa": 1.3, "kinetic_energy_and_motion": "As 70%, Pt 30%"}, {"frequency_cm-1": 206, "symmetry": "Eg", "allowed_in": "Raman", "gruneisen_parameter": 1.71, "slope_cm-1_per_GPa": 2.3, "kinetic_energy_and_motion": "As 100%; stretches Pt–As"}, {"frequency_cm-1": 216, "symmetry": "Tg", "allowed_in": "Raman", "gruneisen_parameter": 1.68, "slope_cm-1_per_GPa": 2.4, "kinetic_energy_and_motion": "As 100%; stretches Pt–As"}, {"frequency_cm-1": 234, "symmetry": "Tu", "allowed_in": "infrared", "gruneisen_parameter": 2.1, "slope_cm-1_per_GPa": 3.2, "kinetic_energy_and_motion": "As 76%, Pt 24%; stretches Pt–As"}, {"frequency_cm-1": 240, "symmetry": "Eu", "allowed_in": "neither Raman nor infrared", "gruneisen_parameter": 2.14, "slope_cm-1_per_GPa": 3.4, "kinetic_energy_and_motion": "As 76%, Pt 24%; stretches Pt–As"}, {"frequency_cm-1": 246, "symmetry": "Tu", "allowed_in": "infrared", "gruneisen_parameter": 1.94, "slope_cm-1_per_GPa": 3.1, "kinetic_energy_and_motion": "As 74%, Pt 26%; stretches Pt–As"}, {"frequency_cm-1": 255, "symmetry": "Tg", "allowed_in": "Raman", "gruneisen_parameter": 1.49, "slope_cm-1_per_GPa": 2.5, "kinetic_energy_and_motion": "As 100%; stretches Pt–As"}, {"frequency_cm-1": 273, "symmetry": "Ag", "allowed_in": "Raman", "gruneisen_parameter": 1.21, "slope_cm-1_per_GPa": 2.2, "kinetic_energy_and_motion": "As 100%; stretches As–As"}, {"frequency_cm-1": 288, "symmetry": "Tg", "allowed_in": "Raman", "gruneisen_parameter": 1.26, "slope_cm-1_per_GPa": 2.4, "kinetic_energy_and_motion": "As 100%; stretches As–As"}], "bulk_modulus_GPa": 153}, "measured": ["Measured: bulk modulus 224 GPa (cubic pyrite, powder, synchrotron X-ray diffraction in diamond anvil cell)."], "ground_state": {"method": "r²SCAN", "program": "dft", "energy_above_hull_meV_per_atom": 0, "magnetic_order": "none"}, "notes_on_the_results": {"notes": ["A separate calculation of its harmonic spectrum, by frozen waves, found no imaginary mode at its own wavevectors.", "The remaining notes are on the crystal's structure and ground state.", "In r²SCAN, a gap as narrow as this crystal's is often half the real one, or less."]}, "run_times": {"this_property": ["r²SCAN relaxation in a fixed cell, 3 runs (12 atoms, 250 k-points): from 5 s (3 steps) to 8 s (2 steps) on 16 vCPUs (AMD EPYC), summing to 19 s.", "r²SCAN DFPT Γ-point phonons with their ground state, 3 runs (12 atoms, 5×5×5 k-mesh): 31 to 38 s each on 16 vCPUs (AMD EPYC), summing to 1.8 min.", "Together these used 33 vCPU-minutes."]}}